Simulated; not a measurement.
{"formula": "Sn3Se2S2", "space_group": "C2/m", "property": "effective masses", "method": {"name": "r²SCAN+rVV10 without spin–orbit coupling or phonons, as the bare bands' conductivity masses, averaged over each edge's carriers at 300 K", "program": "The DFT code and BoltzTraP2 26.3.1"}, "notes": ["The layers lie in the ab plane.", "A carrier's mass is the harmonic mean over directions.", "The distance to the next band is the least at one k-point, among the states within 0.1 eV of the edge.", "Coordinates of k are in the reciprocal axes of the conventional cell."], "caution": "Some of these results are doubtful; see the notes after them.", "values": {"electron_mass_mₑ": 0.36, "electron_masses_by_direction_mₑ": {"at 31° from [101]": 0.23, "along b": 0.39, "at 14° from [10−1]": 0.71}, "electron_mass_within_layers_mₑ": 0.41, "electron_density_of_states_mass_mₑ": 0.85, "effective_density_of_conduction_states_at_300_K_per_cm3": 2e+19, "conduction_bottom_at": "near k = (0, 0.38, 0)", "distance_to_the_next_conduction_band_eV": 1.14, "hole_mass_mₑ": 0.53, "hole_masses_by_direction_mₑ": {"at 9° from c": 0.33, "along b": 0.48, "at 9° from the normal to the bc plane": 2.3}, "hole_mass_within_layers_mₑ": 0.67, "hole_density_of_states_mass_mₑ": 2.3, "effective_density_of_valence_states_at_300_K_per_cm3": 8.5e+19, "valence_top_at": "near k = (0.44, 0.07, −0.48)", "distance_to_the_next_valence_band_eV": 0.14}, "structure": {"cell": {"a": 15.03, "b": 3.884, "c": 6.374, "beta": 105.11}, "sites": [["Sn", "2a", 0, 0, 0], ["Sn", "4i", 0.2492, 0, 0.2623], ["Se", "4i", 0.4203, 0, 0.72], ["S", "4i", 0.1522, 0, 0.8501]], "relaxed_in": "r²SCAN+rVV10", "starting_structure": "a calculated one from the Alexandria database"}, "ground_state": {"method": "r²SCAN+rVV10", "program": "dft", "energy_above_hull_meV_per_atom": 70, "magnetic_order": "none"}, "notes_on_the_results": {"notes": ["HSE06 puts the conduction bottom at zone-boundary point k = (1, 0, −0.5), so the electrons' masses may differ from these.", "The gap of these bands, 0.41 eV, is well under HSE06's with spin–orbit coupling, 0.69, so a light band's mass is probably too light.", "The remaining notes are on the crystal's structure and ground state.", "The crystal's relaxation moved far from the starting structure.", "Another structure of this formula, one from Alexandria in space group C2/m too but with its atoms arranged differently, lies 26 meV per atom below the crystal.", "In r²SCAN+rVV10, a gap as narrow as this crystal's is often half the real one, or less."], "on_the_method": {"known_error": "These bands' gap is far from HSE06's, which our tests don't cover, and a light band's mass can then be off by a factor of two or more."}}, "run_times": {"this_property": ["r²SCAN+rVV10 single point with band energies, 5 runs (7 atoms, 135 k-points): from 7 s (bands at 95 k-points) to 10 s (bands at 320 k-points) on 16 vCPUs (AMD EPYC), summing to 40 s.", "r²SCAN+rVV10 single point with band energies (7 atoms, 135 k-points, bands at 2 k-points): 9 s on 4 vCPUs (AMD EPYC).", "BoltzTraP2, band interpolation and Boltzmann transport (7 atoms, 3 bands, 577 irreducible k-points): 6 s on 4 vCPUs (AMD EPYC).", "Together these used 12 vCPU-minutes."]}}